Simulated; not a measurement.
{"formula": "Ag6HgF8", "space_group": "R-3", "property": "band gap", "method": {"name": "HSE06, without phonons or spin–orbit coupling, but for the values that name the coupling", "program": "dft", "known_error": "In our tests on 80 compounds of Cu or Ag, HSE06 missed the measured gap by 0.35 eV on average, and was usually too narrow."}, "notes": ["HSE06's band edges were sought on its k-mesh, at points where the ground state's bands lie at or near their edges, and where its own levels pointed to a narrower gap. So a place that symmetry doesn't fix is usually taken from those bands, and is only rough.", "The change that spin–orbit coupling makes to the gap is from HSE06 made self-consistent with it.", "Coordinates of k are in the reciprocal axes of the conventional cell."], "structure": {"cell": {"a": 9.844, "c": 7.867}, "sites": [["Ag", "18f", 0.015, 0.2332, 0.6511], ["Hg", "3a", 0, 0, 0], ["F", "6c", 0, 0, 0.3254], ["F", "18f", 0.0487, 0.2441, 0.1152]], "relaxed_in": "r²SCAN", "starting_structure": "a calculated one from the Alexandria database"}, "values": {"band_gap_eV": 1.6, "gap_type": "indirect", "valence_top_at": "near k = (0.44, −0.14, 0.33)", "conduction_bottom_at": "Γ", "least_direct_gap_eV": 1.65, "least_direct_gap_at": "Γ", "band_gap_with_spin_orbit_eV": 1.52, "gap_type_with_spin_orbit": "indirect, but nearly direct", "least_direct_gap_with_spin_orbit_eV": 1.54}, "ground_state": {"method": "r²SCAN", "program": "dft", "energy_above_hull_meV_per_atom": 52, "band_gap_eV": 0.37, "band_gap_with_spin_orbit_eV": 0.31, "magnetic_order": "none"}, "notes_on_the_results": {"notes": ["The coupling changes the ground state's gap by at most a third, and on average narrows its direct gaps by under a third of the least one, so the bands are taken not to be inverted by it."]}, "run_times": {"this_property": ["HSE06 single point with band energies, 2 runs (15 atoms): 20 s (4×4×4 k-mesh, bands at 1 k-point) and 28 s (80 k-points, bands at 3 k-points) on 16 vCPUs (AMD EPYC 9R45).", "HSE06+SOC single point with band energies (15 atoms, 4×4×4 k-mesh, bands at 1 k-point): 92 s on 32 vCPUs (AMD EPYC).", "Together these used 62 vCPU-minutes."]}}